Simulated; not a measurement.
{"formula": "CsK2AgS2", "space_group": "Pnnm", "property": "Bader charges", "method": {"name": "r²SCAN+rVV10, with Bader's analysis of the density", "program": "our DFT code", "known_error": "In our tests on over 100 crystals, our DFT code's and VASP's mean charges of an element differed by 0.01 e in the median, and by about 0.3 e at most, in perchlorates, where our DFT code's match a calculation with all the electrons."}, "notes": ["A Bader charge is not an oxidation state: in a salt it's usually smaller, and in an alloy it also counts how the atoms share the space.", "Our own script averages the atoms' charges, and gives any maximum of the density on a bond between two like atoms of a non-metal or metalloid to those atoms.", "The remaining notes are on the crystal's structure and ground state.", "r²SCAN+rVV10 puts Cu's and Ag's filled d levels too high, so such a compound's gap is typically 0.6 to 1.1 eV too narrow, and can close."], "structure": {"cell": {"a": 8.02, "b": 8.209, "c": 5.698}, "sites": [["Cs", "2a", 0, 0, 0], ["K", "4g", 0.3772, 0.2507, 0], ["Ag", "2c", 0, 0.5, 0], ["S", "4g", 0.2572, 0.6334, 0]], "relaxed_in": "r²SCAN+rVV10", "starting_structure": "a calculated one from the Alexandria database"}, "values": {"mean_charges_e": {"Cs": 0.76, "K": 0.8, "Ag": 0.08, "S": -1.22}, "mean_basin_volumes_Å3": {"Cs": 36.5, "K": 21.7, "Ag": 33.3, "S": 37.0}}, "ground_state": {"method": "r²SCAN+rVV10", "program": "our DFT code", "energy_above_hull_meV_per_atom": 0, "magnetic_order": "none"}, "run_times": {"this_property": ["Our DFT code, r²SCAN+rVV10 single point with Bader charges (12 atoms, 120 k-points): 42 s on 4 vCPUs (Intel Xeon)."]}}